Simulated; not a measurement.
{"formula": "ScPt2Cu", "space_group": "I4/mmm", "property": "electric field gradients and quadrupole couplings", "method": {"name": "r²SCAN", "program": "dft", "known_error": "These runs use's own PAW data, which differ from the ground state's."}, "notes": ["The gradients are for atoms at rest. Vzz is the tensor's principal value of largest size. A coupling is the size of eQVzz/h, for the isotope's tabulated quadrupole moment Q (Stone, IAEA, INDC(NDS)-0833, 2021).", "Spin–orbit coupling is left out, which can move the gradients at and beside Pt. In our tests it moved some heavy elements' by next to nothing, and Bi's in Bi₂Se₃ by over half.", "We haven't compared a gradient at Pt with measurement, so the known error doesn't cover it."], "caution": "Some of these results are doubtful; see the notes after them.", "structure": {"cell": {"a": 4.029, "c": 7.509}, "sites": [["Sc", "2a", 0, 0, 0], ["Pt", "4d", 0, 0.5, 0.25], ["Cu", "2b", 0, 0, 0.5]], "relaxed_in": "r²SCAN", "starting_structure": "a calculated one from the Alexandria database"}, "values": {"sites": {"Sc": {"Vzz_1e21_V_per_m2": -2.55, "asymmetry": 0.0, "isotope": "45Sc", "quadrupole_coupling_size_MHz": 13.5, "highest_NQR_line_MHz": 2.9}, "Pt": {"Vzz_1e21_V_per_m2": 25.2, "asymmetry": 0.0, "Vzz_axis": "along c"}, "Cu": {"Vzz_1e21_V_per_m2": -4.81, "asymmetry": 0.0, "isotope": "63Cu", "quadrupole_coupling_size_MHz": 25.6, "highest_NQR_line_MHz": 12.8}}}, "ground_state": {"method": "r²SCAN", "program": "dft", "energy_above_hull_meV_per_atom": 38, "magnetic_order": "none"}, "notes_on_the_results": {"notes": ["By Löwdin's projections in the DFT code, Pt's d orbitals hold 9.08 electrons, and dxy + dx²−y² − (dxz + dyz)/2 − dz² is −0.04, with z along the axis of Vzz. These counts move charge from anions to cations, so they compare only between sites with like neighbours, and to about 0.03 electron. A positive imbalance makes Vzz more positive, but uneven p orbitals, which aren't counted, often outweigh it.", "The gradient at Pt is what is left of large parts that cancel.", "At Sc and Cu, a coarser mesh of k-points may change the gradient by up to a quarter, or by 0.04 × 10²¹ V/m² where it is small.", "The remaining notes are on the crystal's structure and ground state.", "The crystal lies 38 meV per atom above another structure of this formula, one from OQMD in space group P4/mmm."]}, "run_times": {"this_property": ["r²SCAN single point with electric field gradients (4 atoms, 16,000 k-points): 2.0 min on 4 vCPUs (Intel Xeon).", "r²SCAN single point with electric field gradients on a coarser k-mesh as a check (4 atoms, 6,400 k-points): 70 s on 4 vCPUs (Intel Xeon).", "r²SCAN single point (4 atoms, 3,456 k-points): 22 s on 4 vCPUs (AMD EPYC).", "Together these used 14 vCPU-minutes."]}}